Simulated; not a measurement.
{"property": "how strain changes a hop's barrier", "host": "zinc-blende GaP", "formula": "GaP", "defect": "an interstitial Al", "symbol": "Al_i", "method": "Plane-wave PAW DFT, in a supercell of 256 sites with one k-point away from Γ, Gaussian smearing of 0.01 eV and no symmetry, at 0 K and without vibrations, dispersion or spin–orbit coupling. The starts are the lowest form and the highest saddle of the lowest path for long-range travel that a search with elastic bands had found in r²SCAN, without strain and with an older build. r²SCAN relaxed the atoms to 0.005 eV/Å without strain, and to 0.01 at each strain of the series. The saddle, to twice those forces, came from a minimum-mode search that tested its curvature and order once but not its ends, and was mostly followed by relaxations across that mode and our own Newton steps along it. HSE06 and PBEsol each moved the atoms again, without strain. Each method has its own lattice and elastic constants, and its cutoff's middle is 450 eV in r²SCAN, 390 eV in HSE06 and 390 eV in PBEsol. Each relaxed cell was searched for lower electronic states. A strained one starts from the unstrained structure and magnetic order, so another form may come lower under strain. Dipoles come from the stress less the perfect supercell's, averaged over the defect's own symmetry. Charged formation energies have Kumagai and Oba's correction, with r²SCAN's static permittivity and its slope in the strain. Their dipoles take the band edge's own slope, in place of the program's estimated offset. A barrier is a plain difference of energies.", "known_error": "This kind missed its check against measurements. The main methods missed five measured migration volumes, all small, by 93% of their mean size on average. Only one was in a host with a gap, germanium, where r²SCAN has the right sign but over twice the size. No saddle's anisotropy was checked. A migration volume can depend on the supercell's size, mostly in oxides and Ge. In r²SCAN a larger supercell changed 13 of 77 migration volumes by over 10% and 0.5 Å³, with a median of 19% among those. Ten of them were among the 32 in oxides, and two among the five in Ge.", "definitions": "Strain and stress are positive in tension. The conventional cell's a lies along x and its b in the plane of x and y, and tensors are listed as xx, yy, zz, yz, xz and xy. The elastic dipole is minus the formation energy's slope in the strain, with the atoms' chemical potentials fixed. The relaxation volume is that energy's slope in the pressure, where 1 Å³ is 6.24 meV/GPa. It's the crystal's change of volume at a fixed number of sites. An atom's listed neighbours are only its nearest, and may leave out bonds that are over about a tenth longer. A charged defect's values depend on where its electrons go, and have the Fermi level tied to the valence band's top unless they name the conduction band. Where a strain splits either edge, dipoles and slopes take its mean. The barrier is the saddle's energy over the lowest form's, which needn't lie beside it, and leaves out the defect's formation. The migration dipole is the saddle's less the mean over the lowest form's orientations, and a positive migration volume means that pressure raises the barrier. Under biaxial strain the crystal is a film on the named plane with a free face, and under uniaxial stress a bar along the named direction with free sides, both by linear elasticity. Slopes are for the printed orientation under each equivalent plane or direction. The series takes at each sign the one that lowers the energy most, as if the defect could turn, and does so for the form and the saddle separately, so it gives the easiest copy of this hop, which needn't be enough for long-range travel. The barrier's slopes hold only while a strain splits the lowest form's orientations by less than kT.", "notes": ["In its lowest form the added Al has taken a site of Ga, and the atom between the sites is the Ga that it ousted.", "Another saddle on the path lay within 0.15 eV of this one, and could become the highest under strain.", "Another form lay within 0.15 eV of the lowest, and could fall below it under strain.", "This charge needn't be the stable one at a given Fermi level."], "host_crystal": {"space_group": "F-43m", "a_b_c_Å": {"r²SCAN": [5.452, 5.452, 5.452], "HSE06": [5.465, 5.465, 5.465], "PBEsol": [5.438, 5.438, 5.438]}, "volume_per_atom_Å3": {"r²SCAN": 20.26, "HSE06": 20.4, "PBEsol": 20.1}, "bulk_modulus_GPa": {"r²SCAN": 88, "HSE06": 88, "PBEsol": 85}, "elastic_constants_in_r²SCAN_GPa": {"C11": 142, "C12": 61, "C44": 73}, "band_gap_eV": {"r²SCAN": 1.85, "HSE06": 2.27, "PBEsol": 1.46}, "gap_under_pressure_meV_per_GPa": {"r²SCAN": -19.1, "HSE06": -20.1, "PBEsol": -21.1}}, "lowest_form": {"charge": 1, "net_spin_μB": 0, "structure_in_r²SCAN": {"point_group_within_0.04_Å": "3m", "in_words": "One Al has 4 P at 2.34 to 2.43 Å and 1 Ga at 2.55 Å, and lies on a site of Ga, which in the perfect crystal has 4 neighbours at a mean 2.36 Å. One Ga lies between the sites, with 1 Al at 2.55 Å, 3 Ga at 2.56 Å and 6 P at 2.69 to 2.84 Å.", "nearest_atoms_Å": ["Ga -0.74 -0.74 0.74", "Al 0.74 0.74 -0.74", "P 2.09 2.09 -2.09", "P 2.10 -0.69 0.69", "P -0.69 2.10 0.69", "P -0.69 -0.69 -2.10", "Ga -2.16 -2.16 -0.85", "Ga 0.85 -2.16 2.16", "Ga -2.16 0.85 2.16", "P -0.67 -0.68 3.43", "P -3.43 -0.68 0.68", "P -0.67 -3.43 0.67"]}, "Bader_charges_and_volumes_in_r²SCAN": "Al +2.19 e and 6.1 Å³; Ga +0.32 e and 14.7 Å³; the perfect host's Ga +0.92 e and 14.7 Å³; the perfect host's P -0.92 e and 25.8 Å³", "elastic_dipole_eV": {"r²SCAN": [10.4, 10.4, 10.4, 0.8, 0.8, -0.8], "HSE06": [10.2, 10.2, 10.2, 0.8, 0.8, -0.8], "PBEsol": [9.8, 9.8, 9.8, 0.6, 0.6, -0.6]}, "relaxation_volume_Å3": {"r²SCAN": 19.0, "HSE06": 18.7, "PBEsol": 18.5}, "relaxation_volume_with_the_Fermi_level_at_the_conduction_band_Å3": {"r²SCAN": 15.9, "HSE06": 15.5, "PBEsol": 15.1}}, "saddle": {"charge": 1, "net_spin_μB": 0, "structure_in_r²SCAN": {"point_group_within_0.04_Å": "3m", "in_words": "One Al lies between the sites, with 1 Ga at 2.38 Å and 3 P at 2.38 Å. One Ga has 1 P at 2.22 Å and 1 Al at 2.38 Å, and lies 0.83 Å from a site of Ga, which in the perfect crystal has 4 neighbours at a mean 2.36 Å. The host's other largest moves are P by 0.69 Å.", "nearest_atoms_Å": ["Ga 0.69 0.69 -0.69", "Al -0.69 -0.69 0.69", "P 1.97 1.97 -1.97", "P -1.24 -1.24 -1.56", "P 1.56 -1.24 1.24", "P -1.24 1.56 1.24"]}, "Bader_charges_and_volumes_in_r²SCAN": "Al +1.84 e and 8.1 Å³; Ga +0.33 e and 19.9 Å³", "elastic_dipole_eV": {"r²SCAN": [11.9, 11.9, 11.9, -3.8, -3.8, 3.8], "HSE06": [11.4, 11.4, 11.4, -3.6, -3.6, 3.6], "PBEsol": [11.5, 11.5, 11.5, -3.5, -3.5, 3.5]}, "relaxation_volume_Å3": {"r²SCAN": 21.7, "HSE06": 20.9, "PBEsol": 21.7}, "relaxation_volume_with_the_Fermi_level_at_the_conduction_band_Å3": {"r²SCAN": 18.7, "HSE06": 17.7, "PBEsol": 18.3}}, "hop": {"largest_moves_between_its_ends": "Al by (0.9, 0.9, -0.9) Å, Ga by (0.8, 0.7, -0.8) Å and P by (0.7, 0.7, -0.7) Å", "barrier_eV": {"r²SCAN": 1.32, "HSE06": 1.28, "PBEsol": 1.26}, "migration_dipole_eV": {"r²SCAN": [1.5, 1.5, 1.5, -3.8, -3.8, 3.8], "HSE06": [1.2, 1.2, 1.2, -3.6, -3.6, 3.6], "PBEsol": [1.7, 1.7, 1.7, -3.5, -3.5, 3.5]}, "migration_volume_Å3": {"r²SCAN": 2.7, "HSE06": 2.1, "PBEsol": 3.2}, "slopes_of_the_barrier": {"meV_per_%_of_biaxial_strain": {"(0 0 1), (0 1 0), (1 0 0)": {"r²SCAN": -17, "HSE06": -13, "PBEsol": -19}}, "meV_per_%_of_strain_under_uniaxial_stress": {"[1 1 0], [1 0 -1], [0 1 -1]": {"r²SCAN": -47, "HSE06": -44, "PBEsol": -45}, "[1 -1 0], [0 1 1], [1 0 1]": {"r²SCAN": 30, "HSE06": 31, "PBEsol": 27}}}, "classical_rates_with_an_assumed_prefactor_of_1e13_per_s": {"at_400_°C": {"log10_of_hops_per_s": {"r²SCAN": 3.1, "HSE06": 3.4, "PBEsol": 3.6}, "factor_at_1_GPa_of_pressure": {"r²SCAN": 0.75, "HSE06": 0.79, "PBEsol": 0.71}, "range_of_the_methods_in_decades": 0.5}}}, "agreement_of_the_methods": "Each of the defect's volumes and slopes has 3 methods. Of the 8 that aren't close to zero, they agree on every sign, and their range is a median 7% of the largest size.", "series_in_r²SCAN": {"hydrostatic_pressure": {"volume_change_%": [-1.5, 0.0, 1.5], "pressure_GPa": [1.36, 0.0, -1.27], "lowest_form": {"mean_distance_from_Al_to_its_4_nearest_P_Å": [2.396, 2.407, 2.418]}, "saddle": {"mean_distance_from_Al_to_its_1_nearest_Ga_Å": [2.366, 2.378, 2.39]}, "barrier_eV": [1.34, 1.316, 1.295]}, "biaxial_strain_on_(0 0 1)_unless_another_is_named": {"strain_%": [-2.0, -1.0, 0.0, 1.0, 2.0], "stress_GPa": [-3.24, -1.57, 0.0, 1.46, 2.83], "volume_change_per_unit_strain": 1.15, "lowest_form": {"mean_distance_from_Al_to_its_4_nearest_P_Å": [2.39, 2.399, 2.407, 2.416, 2.425]}, "saddle": {"mean_distance_from_Al_to_its_1_nearest_Ga_Å": [2.363, 2.37, 2.378, 2.388, 2.398]}, "barrier_eV": [1.322, 1.326, 1.316, 1.292, 1.253]}, "uniaxial_stress_along_[1 1 0]_unless_another_is_named": {"strain_%": [-1.0, 0.0, 1.0], "stress_GPa": [-1.52, 0.0, 1.45], "volume_change_per_unit_strain": 0.56, "lowest_form": {"direction": ["[1 1 0]", null, "[1 -1 0]"], "mean_distance_from_Al_to_its_4_nearest_P_Å": [2.403, 2.407, 2.411]}, "saddle": {"direction": ["[1 -1 0]", null, "[1 1 0]"], "mean_distance_from_Al_to_its_1_nearest_Ga_Å": [2.377, 2.378, 2.386]}, "barrier_eV": [1.294, 1.316, 1.272]}}, "run_times": ["r²SCAN relaxation and search for lower states of the perfect supercell, in the DFT code (256 atoms): 176 s on 32 vCPUs (AMD EPYC).", "r²SCAN relaxation and search for lower states, in the DFT code (257 atoms): 158 s on 32 vCPUs (AMD EPYC).", "r²SCAN relaxations and searches for lower states under strain of the perfect supercell, in the DFT code, 4 runs (256 atoms): 316 to 649 s each on 32 vCPUs (AMD EPYC).", "r²SCAN relaxations and searches for lower states under strain, in the DFT code (257 atoms): 1,564 s on 32 vCPUs (Intel Xeon).", "r²SCAN saddle search and search for lower states, in the DFT code (257 atoms): 1,016 s on 32 vCPUs (AMD EPYC).", "r²SCAN saddle searches and searches for lower states under strain, in the DFT code (257 atoms): 2,820 s on 32 vCPUs (AMD EPYC).", "HSE06 relaxation and search for lower states of the perfect supercell, in the DFT code (256 atoms): 56 s on one H200.", "HSE06 relaxation and search for lower states, in the DFT code (257 atoms): 57 s on one H100.", "HSE06 saddle search and search for lower states, in the DFT code (257 atoms): 80 s on one H100.", "PBEsol relaxation and search for lower states of the perfect supercell, in the DFT code (256 atoms): 196 s on 16 vCPUs (AMD EPYC).", "PBEsol relaxation and search for lower states, in the DFT code (257 atoms): 1,126 s on 16 vCPUs (Intel Xeon).", "PBEsol saddle search and search for lower states, in the DFT code (257 atoms): 620 s on 16 vCPUs (AMD EPYC)."]}